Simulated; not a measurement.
{"series": "The residual resistivity of amorphous Ta–Al–C with Ta:Al about 4:1", "what_changes": "the share of C", "about": "These values are gathered from the members' own records, and the series may have further members that aren't given here. A pair of members is compared in the methods that have both. The methods disagree on it if two put it in opposite orders, each by more than any stated margin, and it's otherwise too close to tell if one is within that margin. Signs are counted likewise. A percentage is null where the mean size is within the margin. Agreement between methods doesn't show that they're right.", "quantities": [{"quantity": "the residual resistivity, in µΩ·cm", "methods_and_checks": ["The Kubo–Greenwood formula on plane-wave DFT in VASP, with our own extrapolation from an added scattering rate η to none, in three glasses of about 140 atoms that a learned potential quenched, with their atoms at rest after relaxations by a learned potential and then PBEsol. The cells' scatter leaves a value unsure by several per cent or more, in all the methods alike, so close members' order is unsure. We haven't tested the size of the glass's cell, or the speed of its quench. This method missed its lab check on glasses. r²SCAN (or PBEsol, for one with moments) was off by a factor of 1.5 on average, where our limit for passing is 1.35, against the measured resistivities of 14 amorphous alloys of transition metals with Si, Al or N. It was too low for 12 of them, and sevenfold too low for the richest in Si. It also put two of Ti with Si in the wrong order, among three pairs that differ only in composition. All were of two elements, only one had N, and none had Cu, Ru, Rh, Ir, B, C, O or two transition metals."], "members": [{"member": "10.0 at.% C", "r²SCAN": 168.0, "PBEsol": 156.0, "LDA": 152.0}, {"member": "25.0 at.% C", "r²SCAN": 193.0, "PBEsol": 186.0, "LDA": 184.0}, {"member": "40.0 at.% C", "note": "Up to 8 of a cell's light atoms ended within 1.6 Å of another, and so are bonded to each other. A glass has some crystalline order, by its bonds' orientations or its Bragg peaks.", "r²SCAN": 209.0, "PBEsol": 202.0, "LDA": 202.0}], "agreement": {"margin": 10.0, "all methods": {"on_each_member's_sign": {"agree": 3, "disagree": 0}, "on_each_pair's_order": {"agree": 3, "disagree": 0}}, "PBEsol against r²SCAN": {"on_each_member's_sign": {"agree": 3, "disagree": 0}, "on_each_pair's_order": {"agree": 3, "disagree": 0}, "mean_difference": -8.67, "mean_absolute_difference_as_percent_of_the_mean_size": 4.6, "mean_absolute_difference_in_changes_between_members_as_percent_of_their_mean_size": 12.2}, "LDA against r²SCAN": {"on_each_member's_sign": {"agree": 3, "disagree": 0}, "on_each_pair's_order": {"agree": 3, "disagree": 0}, "mean_difference": -10.7, "mean_absolute_difference_as_percent_of_the_mean_size": 5.6, "mean_absolute_difference_in_changes_between_members_as_percent_of_their_mean_size": 22.0}}}]}